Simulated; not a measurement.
{"reaction": "Ta(nBu)Cl4 → TaCl4 + nBu", "what": "Loss of nBu from butyltetrachlorotantalum as a radical, in the gas", "ligands": {"nBu": "butyl"}, "about": "Each species is calculated as one uncharged molecule in vacuum, in its lowest form found, whatever its form in a real solid, liquid or vapour. Molecules are chosen to fill series, and some have never been made.", "series": ["Loss of X from TaCl4X as a radical, in the gas"], "method": {"program": "The DFT code, in Gaussian basis sets, with all electrons and scalar relativity (X2C).", "structures": "Shapes, conformers and spins were searched with the learned potential OrbMol-v2. The lowest few of each spin were then relaxed in PBE0-D3(BJ), which also gave the harmonic vibrations. That used x2c-TZVPPall on C and H, and the energies' basis on other atoms.", "energies": "Single points on those structures, each with a search for lower electronic states, in x2c-TZVPPall (quadruple zeta from K on) with added diffuse functions, and with no counterpoise correction. Open shells are unrestricted, and so is a singlet where that lowers it. Each species has the spin that is lowest in ωB97M-V, which is the main method. ωB97M(2) is a double hybrid. Its second-order term can fail badly for a partly filled d shell, above all in the first row.", "CCSD(T)": "On restricted Hartree–Fock orbitals, in x2c-TZVPPall, plus MP2's change on going to x2c-QZVPPall with added diffuse functions. Hf to Hg instead have cc-pwCVTZ-PP and cc-pwCVQZ-PP, with core potentials. The valence is correlated, with any shells just under it, and the rest is frozen. It isn't extrapolated to a complete basis.", "thermal_terms": "An ideal gas at 1 bar, of rigid rotors with PBE0-D3(BJ)'s unscaled harmonic vibrations. The entropy of modes under about 100 cm⁻¹ is damped by Grimme's formula. Only one conformer counts, so entropies and free energies of floppy molecules are rough. All the methods share these terms, and the spin–orbit shift.", "charges_and_bond_orders": "Intrinsic charges and spin populations come from the DFT code's own form of intrinsic atomic orbitals, and bond orders are Wiberg–Mayer indices in similar orbitals.", "spin_orbit_coupling": "Its shift is that of self-consistent two-component PBE0, in a triple-zeta basis with spin–orbit core potentials on heavy atoms. A light degenerate radical has its first-order lowering instead, and a free F, Cl or Br atom has its hydride's shift plus that lowering (an atom's from the DFT code's built-in PBE atom)."}, "check_against_measurements": "On 30 measured transition metals' bond enthalpies (nearly all to F, Cl or methyl, and none of them to Zr or Hf), ωB97M-V is off by a mean of 18 kJ/mol (4.8%), and passes the marks that were set beforehand. Its changes between like molecules are 23% off, and 47 of the 49 clear ones have the right sign. The other methods' mean errors are PBE0-D3(BJ) 3.7%, r²SCAN-D4 6.2%, ωB97M(2) 5.3%, CCSD(T) 3.8% on 25. CCSD(T)'s leaves out 1 case with a free Cu atom or opposed spins, withheld by a rule made after this check showed that such values can be far off.", "check_of_the_search": "Of 139 random reactions that were searched again, with 2.5 times the effort and other random starts, 0 of 263 species and 2 of 32 saddles came out over 4 kJ/mol lower. The largest fall in a barrier was 41 kJ/mol (13%). The reaction enthalpies moved by a mean of 0.1 kJ/mol (0.04%). That leaves out 1 whose repeat hadn't ended.", "products_less_reactants": {"enthalpy_at_298_K_kJ_per_mol": {"ωB97M-V": 210.1, "PBE0-D3(BJ)": 211.7, "r²SCAN-D4": 204.8, "ωB97M(2)": 226.6, "CCSD(T)": 222.0}, "agreement": "The 5 values agree on its sign. They span 22 kJ/mol, or 10% of ωB97M-V's.", "its_parts_kJ_per_mol": {"ωB97M-V electronic energy": 224.5, "spin–orbit shift": -2.2, "PBE0-D3(BJ) zero-point energy": -14.6, "heating to 298 K": 2.4}, "PBE0-D3(BJ)_entropy_at_298_K_J_per_mol_K": 200, "ωB97M-V_Gibbs_energy_at_1_bar_kJ_per_mol": {"298 K": 150, "500 K": 108, "700 K": 67}, "D3(BJ)_dispersion's_part_of_PBE0's_value_kJ_per_mol": 19.8}, "the_broken_bond_in_PBE0-D3(BJ)": {"ligand": "nBu", "distances_Å": {"Ta–C": 2.134}, "bond_order": 0.91, "relaxed_force_constant_N_per_m": 202, "ligand's_intrinsic_charge_e": -0.19, "ligand's_Bader_charge_e": -0.31, "electronic_energy_to_part_the_unrelaxed_fragments_kJ_per_mol": 322, "their_relaxation_afterwards_kJ_per_mol": {"the rest": -65, "the ligand": -30}}, "ceilings_on_the_rate": {"method": "A rough ceiling, as no path was searched: the equilibrium constant, times the rate at which the two products would rejoin if every collision of hard spheres 5 Å across did so, and at most kT/h. A barrier to rejoining, a change of spin or the need to line up makes the real rate lower, perhaps by powers of ten. It's the forward rate alone, in the high-pressure limit, so a small molecule at a reactor's pressure can be far slower, and a surface far faster. The rates aren't checked against measurements, and an error of 10 kJ/mol changes one 8-fold at 300 °C. The methods share their entropies, whose error can be tenfold too, and isn't in the spread.", "200 °C": {"log10_of_the_rate_per_s": {"ωB97M-V": -2.8, "PBE0-D3(BJ)": -3.0, "r²SCAN-D4": -2.3, "ωB97M(2)": -4.7, "CCSD(T)": -4.2}, "spread_across_methods_in_powers_of_ten": 2.4, "in_ωB97M-V": {"set_by": "the products' parting", "ΔH_kJ_per_mol": 209, "log10_of_the_prefactor_of_exp(−ΔH/RT)_per_s": 20.2}}, "300 °C": {"log10_of_the_rate_per_s": {"ωB97M-V": 1.2, "PBE0-D3(BJ)": 1.1, "r²SCAN-D4": 1.7, "ωB97M(2)": -0.3, "CCSD(T)": 0.1}, "spread_across_methods_in_powers_of_ten": 2.0, "in_ωB97M-V": {"set_by": "the products' parting", "ΔH_kJ_per_mol": 208, "log10_of_the_prefactor_of_exp(−ΔH/RT)_per_s": 20.2}}, "400 °C": {"log10_of_the_rate_per_s": {"ωB97M-V": 4.0, "PBE0-D3(BJ)": 3.9, "r²SCAN-D4": 4.5, "ωB97M(2)": 2.8, "CCSD(T)": 3.1}, "spread_across_methods_in_powers_of_ten": 1.7, "in_ωB97M-V": {"set_by": "the products' parting", "ΔH_kJ_per_mol": 207, "log10_of_the_prefactor_of_exp(−ΔH/RT)_per_s": 20.1}}}, "species": [{"species": "Ta(nBu)Cl4", "name": "butyltetrachlorotantalum", "formula": "C4H9Cl4Ta", "spin": "singlet", "starts_relaxed": {"by the learned potential": 32, "by DFT, until clearly higher": 3}, "in_PBE0-D3(BJ)": {"bonds_to_the_centre": [{"ligand": "nBu", "count": 1, "distances_Å": {"Ta–C": 2.134}, "bond_order": 0.91, "relaxed_force_constant_N_per_m": 202, "ligand's_intrinsic_charge_e": -0.19}, {"ligand": "Cl", "count": 2, "distances_Å": {"Ta–Cl": 2.314}, "bond_order": 0.94, "relaxed_force_constant_N_per_m": 221, "ligand's_intrinsic_charge_e": -0.32}, {"ligand": "Cl", "count": 1, "distances_Å": {"Ta–Cl": 2.266}, "bond_order": 1.07, "relaxed_force_constant_N_per_m": 261, "ligand's_intrinsic_charge_e": -0.25}, {"ligand": "Cl", "count": 1, "distances_Å": {"Ta–Cl": 2.285}, "bond_order": 1.02, "relaxed_force_constant_N_per_m": 241, "ligand's_intrinsic_charge_e": -0.28}], "angles_degrees": {"C–Ta–Cl": [86, 116, 119], "Cl–Ta–Cl": [90, 93, 126, 172]}, "centre's_charge_e": {"intrinsic": 1.35, "Bader": 2.52}, "dipole_moment_D": 1.98, "highest_filled_level_eV": -8.26, "orbital_gap_eV": 5.13, "zero_point_energy_kJ_per_mol": 333.8, "entropy_at_298_K_J_per_mol_K": 501, "strongest_harmonic_infrared_bands_[cm⁻¹,km/mol]": [[364, 158], [397, 29], [413, 76], [3044, 58], [3122, 74]], "atoms_Å": "Ta 0.000 0.000 0.000; C -2.510 -2.654 4.128; C -2.546 -2.495 2.619; C -1.485 -1.525 2.111; C -1.526 -1.370 0.589; H -2.680 -1.698 4.629; H -3.275 -3.352 4.473; H -1.540 -3.033 4.461; H -3.532 -2.140 2.303; H -2.399 -3.466 2.136; H -1.634 -0.554 2.594; H -0.499 -1.883 2.428; H -2.497 -0.987 0.269; H -1.355 -2.331 0.101; Cl -1.582 1.659 0.319; Cl 1.395 -1.843 -0.116; Cl 0.157 0.409 -2.224; Cl 1.322 0.923 1.619"}}, {"species": "TaCl4", "name": "tantalum tetrachloride", "formula": "Cl4Ta", "spin": "doublet", "⟨S²⟩_in_ωB97M-V": 0.752, "starts_relaxed": {"by the learned potential": 16, "by DFT, until clearly higher": 5}, "in_PBE0-D3(BJ)": {"bonds_to_the_centre": [{"ligand": "Cl", "count": 4, "distances_Å": {"Ta–Cl": 2.266}, "bond_order": 1.06, "relaxed_force_constant_N_per_m": 278, "ligand's_intrinsic_charge_e": -0.29}], "angles_degrees": {"Cl–Ta–Cl": [103, 124]}, "centre's_charge_e": {"intrinsic": 1.15, "Bader": 2.23}, "centre's_intrinsic_spin_population": 0.91, "dipole_moment_D": 0.0, "highest_filled_level_eV": -5.84, "orbital_gap_eV": 2.72, "zero_point_energy_kJ_per_mol": 12.6, "entropy_at_298_K_J_per_mol_K": 382, "strongest_harmonic_infrared_bands_[cm⁻¹,km/mol]": [[107, 7], [392, 58], [406, 204]], "atoms_Å": "Ta 0.000 0.000 0.000; Cl 0.661 -1.938 -0.971; Cl 1.082 1.975 -0.246; Cl 0.254 -0.437 2.209; Cl -1.998 0.399 -0.992"}}, {"species": "nBu", "name": "butyl radical", "formula": "C4H9", "smiles": "[CH2]CCC", "spin": "doublet", "⟨S²⟩_in_ωB97M-V": 0.753}], "run_times": ["search over shapes, conformers and spins, with the learned potential OrbMol-v2, 3 runs (5 to 18 atoms): 29 to 57 s each on 4 vCPUs (AMD EPYC, Intel Xeon).", "PBE0-D3(BJ) relaxations and vibrations, in the DFT code (18 atoms): 860 s on 8 vCPUs (AMD EPYC).", "single points in four functionals, with PBE0's charges and bond orders, in the DFT code (18 atoms): 269 s on 8 vCPUs (AMD EPYC).", "PBE0-D3(BJ) relaxations and vibrations, in the DFT code, 2 runs (5 to 13 atoms): 25 to 1,761 s each on 4 vCPUs (AMD EPYC).", "single points in four functionals, with PBE0's charges and bond orders, in the DFT code, 2 runs (5 to 13 atoms): 35 to 140 s each on 4 vCPUs (AMD EPYC).", "PBE0 single points without and with spin–orbit coupling, in the DFT code (18 atoms): 44 s on 8 vCPUs (AMD EPYC).", "CCSD(T) in a triple-zeta basis, and MP2 in a quadruple-zeta one, in the DFT code (18 atoms): 700 s on 32 vCPUs (AMD EPYC).", "PBE0 single points without and with spin–orbit coupling, in the DFT code, 2 runs (5 to 13 atoms): 21 to 47 s each on 4 vCPUs (AMD EPYC).", "CCSD(T) in a triple-zeta basis, and MP2 in a quadruple-zeta one, in the DFT code (5 atoms): 214 s on 16 vCPUs (AMD EPYC).", "CCSD(T) in a triple-zeta basis, and MP2 in a quadruple-zeta one, in the DFT code (13 atoms): 103 s on 8 vCPUs (AMD EPYC).", "PBE0-D3(BJ) single points of the two unrelaxed fragments, in the DFT code (5 atoms): 17 s on 8 vCPUs (AMD EPYC)."]}